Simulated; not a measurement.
{"step": "CH3CH2CH2CH* → CH3CH2CH2C* + H*", "face": "TiN(100)", "about": "Part of a network of reactions for the thermal atomic layer deposition of TiN on itself. The slab was cut from the crystal at rev-vdW-DF2's lattice (a = 4.230 Å), and is 6.4 Å thick, with its lowest 50% of atoms held and N and Ti outermost. In rev-vdW-DF2 it had the lowest surface energy of 6 endings with the film's own formula, of 6 low-index faces that aren't polar, each in its smallest cell. In rev-vdW-DF2's tests of this slab with Cl, CO and an adatom, a finer k-mesh than the energies' moved an energy of adsorption by up to 0.03 eV (1.4%), a wider cell (where the site was the same) by 0.010 eV (0.5%), and more held layers by 0.12 eV (6.2%), where the percentages are of those energies' mean size. Its low work function can bring the program's warning of density in the vacuum, but 7.5 Å more vacuum moved the energies of NH₃, NH₂ and Br by under 0.001 eV (0.1% of their binding). Vibrations are taken on a rigid slab, so by the reduced mass the stretch of a bond to one of its N, other than H's, can be a quarter or more too low.", "method": "Plane-wave PAW DFT in our DFT code. rev-vdW-DF2 made the structures and vibrations, from starts that learned potentials proposed, and r²SCAN+rVV10, optB88-vdW and RPBE are single points on those structures. optB88-vdW is close kin to rev-vdW-DF2, so their agreement shows little, and RPBE has no dispersion, so it binds large fragments too weakly. A star marks what is adsorbed. Each fragment is alone in its cell on a clean face, where a film that grows is crowded and rough. Energies are electronic, with no zero-point energy unless they say so. The slab is Ti48N48, with its lowest 48 atoms held, in a cell of 1.07 nm² by 25 Å, with a dipole correction. Its k-mesh is 2×2 shifted for structures and 3×3 for energies, which are extrapolated from a Gaussian smearing of 0.2 eV. Each energy had a search for lower electronic states. rev-vdW-DF2's also tested for a magnet, and the other methods have spin only where it found one. Wavenumbers are with the slab held still, so by the reduced mass the stretch of a bond to one of its atoms is too low, by up to about half where that atom is much the lighter. Reactants and products are each at their lowest found, and apart, from runs that aren't among those timed here. Atoms count as bonded within 1.22 times the sum of their covalent radii plus 0.1 Å, and hollows of different stacking aren't told apart.", "search": "The learned potential PET-MAD began 18 scans and 40 guesses with the bonds half made, and refined the lowest, which it also tried at 24 other places. Another learned potential climbed from 32 copies of the lowest tops. DFT tried 4 of the lowest paths, and a lower one may exist. Moves between sites and conformers are taken to be faster than the step. One calculator jumped between all these structures, which is the likely cause of any warning on its trajectory's energy.", "known_errors": ["Against 15 barriers of small molecules on Ru, Rh, Ir and NiAl, derived from measurements (three are those of functionals that match molecular beams, one of them RPBE), the mean absolute error was 0.41 eV (46% of the mean size) in rev-vdW-DF2, 0.50 (55%) in r²SCAN+rVV10, 0.35 (39%) in optB88-vdW and 0.16 (18%) in RPBE. On average rev-vdW-DF2 put the 7 from the gas 0.56 eV (77%) too low, the 5 splittings on the surface 0.29 eV (31%) too low and the 3 recombinations 0.28 eV (22%) too high. In rev-vdW-DF2, 29 differences between them of over 0.2 eV (0.87 on average) were 58% off, and 86% had the right sign. So rev-vdW-DF2 missed our pass mark (0.2 eV and 25%, with differences under 50% off and 85% right in sign). RPBE met it. Trends between faces are barely tested. No measured case had a halogen, a precursor or a large ligand, or was on Mo or a silicide.", "A random 162 steps were searched again on PET-MAD alone, about three times as hard and from another seed. In rev-vdW-DF2 its top was over 0.1 eV lower (about 14% of a typical barrier) in 24, and that much higher in 11. Only 10 of the lower ones were converged saddles that lead to the products, and those were at most 0.5 eV lower.", "As a test of the program alone, VASP made r²SCAN+rVV10 single points on the same structures for 1099 steps of smaller fragments without spin. Its barriers differed from our DFT code's by a mean 0.004 eV (0.6% of their mean size), and by at most 0.03."], "outcome": "The top is a saddle that was converged on DFT's forces, with a negative curvature along its mode. DFT relaxations from its two sides gave the structures before and after it. Those could stop at 0.05 eV/Å, so either may be a shelf and no true minimum.", "top_above_the_reactants_eV": {"rev-vdW-DF2": 1.1, "r²SCAN+rVV10": 1.16, "optB88-vdW": 1.19, "RPBE": 1.12, "range": "0.09 eV, 8% of their mean size (0.09 eV without RPBE)"}, "reaction_energy_eV": {"rev-vdW-DF2": 0.81, "r²SCAN+rVV10": 0.67, "optB88-vdW": 0.74, "RPBE": 0.74, "range": "0.14 eV, 19% of their mean size (0.14 eV without RPBE)", "signs": "agree"}, "rates": {"about": "By transition-state theory, at kT/h over the highest in free energy of the top and the two sides, with no tunnelling, diffusion or count of equivalent paths. Where two fragments meet, a constant is per site, and is to be multiplied by both coverages. The adsorbate's atoms vibrate harmonically on a rigid slab, with imaginary modes and those under 50 cm⁻¹ raised to that, which understates the entropy of what is loosely bound.", "°C": [200, 300, 400], "forward": {"rev-vdW-DF2_zero_point_change_to_the_top_eV": -0.13, "rev-vdW-DF2_prefactor_over_the_top_at_300_°C_per_s": "9.1e+12", "log10_rate_constant_per_s": {"rev-vdW-DF2": [2.5, 4.4, 5.7], "r²SCAN+rVV10": [1.9, 3.9, 5.3], "optB88-vdW": [1.6, 3.6, 5.0], "RPBE": [2.4, 4.3, 5.6], "range": [0.9, 0.8, 0.7], "range_without_RPBE": [0.9, 0.8, 0.7]}}, "backward": {"rev-vdW-DF2_zero_point_change_to_the_top_eV": 0.02, "rev-vdW-DF2_prefactor_over_the_top_at_300_°C_per_s": "5.8e+12", "log10_rate_constant_per_s": {"rev-vdW-DF2": [9.4, 10.0, 10.4], "r²SCAN+rVV10": [7.4, 8.4, 9.0], "optB88-vdW": [7.8, 8.7, 9.3], "RPBE": [8.6, 9.3, 9.8], "range": [2.0, 1.6, 1.4], "range_without_RPBE": [2.0, 1.6, 1.4]}}}, "in_rev-vdW-DF2": {"apart": {"CH3CH2CH2CH*": "C to 1 N and 2 Ti", "CH3CH2CH2C*": "C to 1 N and 2 Ti", "H*": "H to 1 Ti"}, "along_the_path": {"before": {"eV_against_the_top_on_the_structures_mesh": -1.11, "parting_C1–H2_Å": 1.13, "bonded": "C to 1 N and 2 Ti"}, "top": {"eV_against_the_top_on_the_structures_mesh": 0.0, "parting_C1–H2_Å": 1.53, "bonded": "C to 1 N and 2 Ti; H to 1 N and 2 Ti"}, "after": {"eV_against_the_top_on_the_structures_mesh": -0.06, "parting_C1–H2_Å": 1.91, "bonded": "C to 1 N and 2 Ti; H to 1 N"}}, "at_the_top": {"bonds_to_the_slab_Å": {"C1–N(s)": [1.43], "C1–Ti(s)": [2.23, 2.23], "H2–N(s)": [1.21], "H2–Ti(s)": [2.07, 2.07]}, "own_bonds_Å": {"C1–C3": 1.51, "C3–C6": 1.54, "C6–C9": 1.53}, "bader_charge_e": 0.02, "bader_charges_e": {"C1": -0.28, "C3": 0.05, "C6": 0.05, "C9": 0.03}, "work_function_eV": {"clean": 3.17, "with_it": 3.07}, "d_band_centre_of_the_bonded_atoms_when_clean_eV": 0.8, "largest_move_of_a_slab_atom_Å": 0.17, "wavenumbers_cm-1": "1027i 50 67 112 174 193 243 266 406 591 637 725 857 875 1021 1056 1064 1083 1108 1218 1253 1271 1304 1360 1400 1418 1445 1447 1449 2803 2812 2936 2939 2957 3002 3009", "structure_Å": "C1 0.00 0.00 1.24; H2 0.83 1.24 0.89; C3 -0.45 -0.57 2.56; H4 -0.12 0.12 3.36; H5 -1.56 -0.58 2.62; C6 0.07 -1.98 2.88; H7 1.17 -1.99 2.79; H8 -0.32 -2.70 2.13; C9 -0.37 -2.49 4.25; H10 0.00 -1.83 5.05; H11 -1.47 -2.52 4.33; H12 0.01 -3.50 4.45; Ti(s) -0.97 1.51 -0.09; Ti(s) 1.77 -0.32 -0.09; N(s) -0.43 -0.64 0.04; N(s) 1.28 1.92 0.00"}}, "run_times": ["a search for a fragment's poses with the learned potential PET-MAD (108 atoms): 383 s on 16 vCPUs (AMD EPYC).", "a search for a step's saddles with the learned potential PET-MAD (108 atoms): 1,116 s on 16 vCPUs (AMD EPYC).", "rev-vdW-DF2 search for a saddle and its ends in our DFT code, with the learned potential PET-MAD choosing the steps, 2 runs (108 atoms): 379 to 1,225 s each on 16 vCPUs (AMD EPYC, Intel Xeon).", "rev-vdW-DF2 relaxation of a slab in our DFT code (96 atoms): 72 s on 16 vCPUs (Intel Xeon).", "rev-vdW-DF2 single point on a slab in our DFT code, with a search for lower electronic states, 3 runs (96 to 108 atoms): 53 to 488 s each on 16 vCPUs (AMD EPYC, Intel Xeon).", "r²SCAN+rVV10 single point on a slab in our DFT code, with a search for lower electronic states, 2 runs (96 to 108 atoms): 141 to 245 s each on 16 vCPUs (AMD EPYC).", "optB88-vdW single point on a slab in our DFT code, with a search for lower electronic states, 2 runs (96 to 108 atoms): 53 to 54 s each on 16 vCPUs (AMD EPYC).", "RPBE single point on a slab in our DFT code, with a search for lower electronic states, 2 runs (96 to 108 atoms): 63 to 125 s each on 16 vCPUs (AMD EPYC, Intel Xeon).", "searches for saddles and their ends with a learned potential, and not DFT (108 atoms): 21 s on one shared H100.", "rev-vdW-DF2 force constants of an adsorbate by finite differences in our DFT code, 2 runs (108 atoms): 657 to 2,018 s each on 16 vCPUs (AMD EPYC, Intel Xeon)."]}